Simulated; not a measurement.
{"formula": "WB4", "space_group": "P6_3/mmc", "property": "the elastic constants, and the bulk, shear and Young's moduli", "method": {"name": "small strains, starting from the crystal as relaxed in revPBE", "program": "our DFT code", "run_in": "revPBE", "as_run": ["Our DFT code strained the relaxed crystal, in revPBE."], "in_general": "The cell is strained slightly along each independent direction, its atoms are relaxed, and the elastic constants are read from the stresses, in the ground state's own method and magnetic order. The moduli are Hill's means for a dense polycrystal at 0 K. They say how a perfect crystal gives at first, and nothing of when it yields or breaks. Our DFT code, VASP or ABINIT gives the forces and stresses, and our own scripts fit the constants to them. Outside our DFT code they also relax the atoms, and they correct VASP's stress for its cutoff.", "caveats": ["Two compounds called WB₄ have this group. This is the stoichiometric one, made under high pressure, and a model of the usual one, which is about WB₄.₂, is calculated apart."]}, "notes": ["Our DFT code strained the relaxed crystal, in revPBE."], "structure": {"cell": {"a": 2.968, "c": 11.032}, "sites": [["W", "2c", "1/3", "2/3", 0.25], ["B", "4f", "1/3", "2/3", 0.0459], ["B", "4f", "1/3", "2/3", 0.6111]], "relaxed_in": "revPBE", "starting_structure": "a calculated one from the Open Quantum Materials Database"}, "values": {"bulk_modulus_in_GPa": 288, "shear_modulus_in_GPa": 207, "Young's_modulus_in_GPa": 501}, "notes_on_the_results": {"notes": ["Elastic constants in GPa (atoms relaxed under strains of about 2%, x along a and y in the plane of a and b): C₁₁ = 542, C₁₂ = 115, C₁₃ = 99.3, C₃₃ = 950, C₄₄ = 151.", "A polycrystal, by Hill's mean: bulk modulus 288 GPa, shear modulus 207 GPa, Young's modulus 501 GPa, Poisson's ratio 0.21."]}, "run_times": {"this_calculation": ["Our DFT code, revPBE relaxation in a fixed cell for the elastic constants, 4 runs (10 atoms, 3,174 k-points): from 14 s to 77 s (both of those: 5 steps) on 16 vCPUs, summing to 2.7 min."]}}